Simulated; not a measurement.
{"material": "amorphous HfMgO₃ on Ge₇Sn", "family": "amorphous insulators on silicon, germanium and other cubic channels", "design": {"channel": "Ge7Sn", "host": "Mg", "guest": "Hf", "share": 0.5, "nitrogen": 0}, "what": "one periodic stack of amorphous HfMgO₃ and Ge₇Sn(001), with two interfaces", "formula": "Hf28Mg28Sn12Ge76O100", "method": "A stack is periodic, with two abrupt interfaces on Ge₇Sn(001), and has no native oxide, interlayer, hydrogen or fixed charge. The insulator has just enough extra anions to take the electrons of the faces' cut bonds. The channel is an unstrained, ordered cell of eight atoms, and not a random alloy. The insulator was melted and quenched between the faces by the learned potential PET-MAD, with every mass set to 25 u, under restraints that keep the channel whole, its back bonds free of anions, the anions apart and the film unpolarised. Then r²SCAN relaxed it for up to about eight steps at one k-point, with the channel's inner planes held, and lined up the two sides by the potentials at their atoms. The insulator's edges are medians over 6 cells of the glass alone, which PET-MAD quenched and r²SCAN relaxed. They are from PBE0 with 1/ε∞ of exact exchange, in one snapshot of PET-MAD's zero-point and 300 K vibrations. The channel's edges are HSE06's at r²SCAN's lattice, with the valence edge raised as spin–orbit coupling raises r²SCAN's. The code is our DFT code, but for the channel's lattice and spin–orbit shift and the glass's ε∞, which are VASP's.", "check_against_measurements": {"summary": "This method failed its check, against internal photoemission from one group on 12 channels and photoemission from seven groups on silicon. Between channels, a change in the insulator's conduction edge over the channel's valence edge was 0.68 eV off (root mean square), where 0.5 was allowed and predicting no change gives 0.70. A change of insulator was 0.69 eV off for electrons, against 0.64, and 0.87 for holes, against 0.92. Without silica, both were about twice as far off as predicting no change. Against internal photoemission, the conduction edges of insulators other than silica lay 0.5 eV too low on silicon, on average, and 0.5 eV too high on germanium. Barriers for holes were 0.7 eV too high on average, and Al₂O₃'s and HfO₂'s on silicon 0.9 to 2.3 eV too high. Nine of the alloy channels weren't compared, SiGe among them. The channel's gap, which the barrier for electrons subtracts, is unchecked, as are the density, the permittivity and the bonds.", "properties": {}}, "caveats": ["The potential feels no long-range field, and it sets where the ions near the interface end up, and so the interface's dipole. Melting eight pairs again in r²SCAN moved their mean barriers by up to 0.7 eV, and the standard errors leave that out.", "A stack has a gap if r²SCAN gives it over 0.3 eV at its one k-point. The others are averaged in, and the mean is unsound if they are the majority.", "By our own rule, a cell is partly crystallised if its cations' strongest Bragg peak is over half a perfect crystal's. Glassy ones have 0.15 to 0.4 of it, and some lie between.", "The hybrid's gaps of these glasses can miss those of real films by about 2 eV either way. Silica's is 9.9 eV against a measured 8.9 (Afanas'ev and Stesmans, 2000)."], "caution": "Some of these results are doubtful; see the notes after them.", "this_stack": {"electron_barrier_ev": 3.427, "hole_barrier_ev": 2.719, "r2scan_gap_at_one_k_point_ev": 0.608}, "mean_of_all_stacks": {"electron_barrier_ev": 3.295, "hole_barrier_ev": 2.852, "percent_with_a_gap": 80.0}, "partly_crystallised": false, "strongest_bragg_peak_of_the_cations": 0.258, "mean_atom_of_the_channel_faces": {"bonds_to_insulator_anions": 2.062, "bonds_to_insulator_cations": 0.188, "bonds_along_the_face": 0.0, "share_with_under_four_bonds": 0.0}, "largest_force_left_ev_angstrom": 0.097, "quench_ps": 14.1, "structure_from_learned_potential": {"lattice_angstrom": [[11.592, 0.0, 0.0], [0.0, 11.592, 0.0], [0.0, 0.0, 32.208]], "sites_fractional": [["Ge", 0.0424, 0.0089, 0.4586], ["Ge", 0.242, 0.2175, 0.4543], ["Ge", 0.0358, 0.5085, 0.4505], ["Ge", 0.2375, 0.7314, 0.4548], ["Ge", 0.5159, 0.0197, 0.4564], ["Ge", 0.7136, 0.2308, 0.4445], ["Ge", 0.5343, 0.5159, 0.4472], ["Ge", 0.7238, 0.7324, 0.4653], ["Ge", 0.1373, 0.3647, 0.408], ["Sn", 0.3804, 0.1161, 0.4022], ["Ge", 0.1322, 0.8739, 0.4082], ["Sn", 0.3797, 0.6269, 0.4055], ["Ge", 0.6267, 0.3765, 0.3995], ["Sn", 0.8816, 0.1091, 0.4118], ["Ge", 0.6301, 0.8742, 0.4133], ["Sn", 0.8727, 0.6309, 0.4129], ["Ge", 0.001, 0.2504, 0.3631], ["Ge", 0.2446, 0.9901, 0.3588], ["Ge", 0.0029, 0.7548, 0.363], ["Ge", 0.249, 0.4936, 0.3606], ["Ge", 0.5018, 0.2557, 0.3576], ["Ge", 0.7478, 0.9913, 0.3626], ["Ge", 0.5077, 0.7617, 0.3617], ["Ge", 0.755, 0.5018, 0.3601], ["Ge", 0.125, 0.125, 0.3164], ["Ge", 0.375, 0.375, 0.3164], ["Ge", 0.125, 0.625, 0.3164], ["Ge", 0.375, 0.875, 0.3164], ["Ge", 0.625, 0.125, 0.3164], ["Ge", 0.875, 0.375, 0.3164], ["Ge", 0.625, 0.625, 0.3164], ["Ge", 0.875, 0.875, 0.3164], ["Ge", 0.0041, 0.9959, 0.2729], ["Ge", 0.2459, 0.2541, 0.2729], ["Ge", 0.0041, 0.4959, 0.2729], ["Ge", 0.2459, 0.7541, 0.2729], ["Ge", 0.5041, 0.9959, 0.2729], ["Ge", 0.7459, 0.2541, 0.2729], ["Ge", 0.5041, 0.4959, 0.2729], ["Ge", 0.7459, 0.7541, 0.2729], ["Ge", 0.125, 0.375, 0.2264], ["Sn", 0.375, 0.125, 0.2264], ["Ge", 0.125, 0.875, 0.2264], ["Sn", 0.375, 0.625, 0.2264], ["Ge", 0.625, 0.375, 0.2264], ["Sn", 0.875, 0.125, 0.2264], ["Ge", 0.625, 0.875, 0.2264], ["Sn", 0.875, 0.625, 0.2264], ["Ge", 0.0041, 0.2541, 0.18], ["Ge", 0.2459, 0.9959, 0.18], ["Ge", 0.0041, 0.7541, 0.18], ["Ge", 0.2459, 0.4959, 0.18], ["Ge", 0.5041, 0.2541, 0.18], ["Ge", 0.7459, 0.9959, 0.18], ["Ge", 0.5041, 0.7541, 0.18], ["Ge", 0.7459, 0.4959, 0.18], ["Ge", 0.125, 0.125, 0.1365], ["Ge", 0.375, 0.375, 0.1365], ["Ge", 0.125, 0.625, 0.1365], ["Ge", 0.375, 0.875, 0.1365], ["Ge", 0.625, 0.125, 0.1365], ["Ge", 0.875, 0.375, 0.1365], ["Ge", 0.625, 0.625, 0.1365], ["Ge", 0.875, 0.875, 0.1365], ["Ge", 0.0098, 0.9882, 0.0939], ["Ge", 0.2542, 0.2528, 0.0911], ["Ge", 0.9984, 0.5051, 0.0905], ["Ge", 0.2536, 0.7523, 0.0927], ["Ge", 0.5024, 0.9963, 0.0919], ["Ge", 0.749, 0.2538, 0.0929], ["Ge", 0.5036, 0.4962, 0.0938], ["Ge", 0.7528, 0.7549, 0.0906], ["Ge", 0.1294, 0.3818, 0.0495], ["Sn", 0.3859, 0.1292, 0.0401], ["Ge", 0.1341, 0.876, 0.0458], ["Sn", 0.3579, 0.6018, 0.0462], ["Ge", 0.6321, 0.3839, 0.0481], ["Sn", 0.876, 0.1124, 0.0498], ["Ge", 0.621, 0.8719, 0.0471], ["Sn", 0.8859, 0.6401, 0.037], ["Ge", 0.0062, 0.254, 0.0097], ["Ge", 0.2087, 0.0387, 0.9996], ["Ge", 0.0651, 0.729, 0.9939], ["Ge", 0.2214, 0.4752, 0.9872], ["Ge", 0.5498, 0.2428, 0.9965], ["Ge", 0.7274, 0.0113, 0.0018], ["Ge", 0.5001, 0.7358, 0.0064], ["Ge", 0.7192, 0.532, 0.9976], ["O", 0.7805, 0.5649, 0.6746], ["O", 0.5902, 0.1618, 0.4726], ["Hf", 0.1416, 0.6539, 0.6153], ["O", 0.1676, 0.6187, 0.9811], ["O", 0.8785, 0.4482, 0.8653], ["Hf", 0.9825, 0.3779, 0.9113], ["Mg", 0.4758, 0.0749, 0.7759], ["Hf", 0.322, 0.7432, 0.842], ["O", 0.2359, 0.0195, 0.9442], ["O", 0.6205, 0.2907, 0.8484], ["Mg", 0.5059, 0.2308, 0.8918], ["Hf", 0.7797, 0.5553, 0.61], ["Hf", 0.2152, 0.1399, 0.7265], ["Hf", 0.7916, 0.2358, 0.6177], ["Hf", 0.0736, 0.0872, 0.6289], ["O", 0.2376, 0.974, 0.5558], ["O", 0.3588, 0.4692, 0.9611], ["Mg", 0.9862, 0.3756, 0.6601], ["O", 0.0034, 0.957, 0.598], ["O", 0.4941, 0.8993, 0.6506], ["Hf", 0.2666, 0.2131, 0.8385], ["O", 0.5402, 0.8593, 0.5658], ["Mg", 0.7813, 0.6128, 0.7929], ["O", 0.1405, 0.8278, 0.8624], ["O", 0.2417, 0.6109, 0.8011], ["O", 0.4819, 0.7071, 0.8294], ["Mg", 0.9505, 0.65, 0.6909], ["Hf", 0.6018, 0.2157, 0.6961], ["O", 0.4436, 0.0814, 0.5765], ["O", 0.7275, 0.4666, 0.9475], ["Hf", 0.3976, 0.7485, 0.6546], ["O", 0.9689, 0.0164, 0.9065], ["O", 0.6337, 0.6113, 0.586], ["O", 0.3204, 0.7651, 0.5963], ["Mg", 0.6837, 0.6975, 0.6979], ["O", 0.489, 0.446, 0.4917], ["Mg", 0.3792, 0.0056, 0.6763], ["Mg", 0.6939, 0.7707, 0.569], ["Mg", 0.7537, 0.2887, 0.9466], ["O", 0.6677, 0.5973, 0.7476], ["O", 0.6486, 0.8804, 0.8768], ["Mg", 0.5383, 0.4825, 0.9426], ["O", 0.8716, 0.2307, 0.5625], ["Mg", 0.195, 0.2161, 0.9314], ["O", 0.3823, 0.0951, 0.7284], ["O", 0.2938, 0.8604, 0.8005], ["Mg", 0.8696, 0.8658, 0.7481], ["Mg", 0.5885, 0.3313, 0.7861], ["Hf", 0.5064, 0.9719, 0.8611], ["O", 0.6055, 0.3811, 0.7208], ["Mg", 0.8265, 0.6019, 0.886], ["O", 0.16, 0.5028, 0.5828], ["Hf", 0.2985, 0.448, 0.7839], ["O", 0.4674, 0.4888, 0.8879], ["Hf", 0.8762, 0.3642, 0.527], ["O", 0.0419, 0.5426, 0.6562], ["O", 0.751, 0.7862, 0.513], ["O", 0.8817, 0.7784, 0.8865], ["O", 0.3009, 0.8485, 0.6874], ["O", 0.7869, 0.4895, 0.5486], ["O", 0.7808, 0.3251, 0.48], ["O", 0.7365, 0.9011, 0.6135], ["Hf", 0.52, 0.242, 0.6003], ["O", 0.0016, 0.6432, 0.8359], ["O", 0.9105, 0.5697, 0.7517], ["O", 0.2965, 0.7641, 0.5035], ["O", 0.5765, 0.9616, 0.8031], ["O", 0.7504, 0.1514, 0.6773], ["O", 0.5767, 0.335, 0.554], ["O", 0.6998, 0.6158, 0.8462], ["Mg", 0.5452, 0.5513, 0.8389], ["Hf", 0.8063, 0.9328, 0.8974], ["O", 0.2471, 0.3942, 0.8419], ["Mg", 0.0826, 0.8835, 0.5504], ["O", 0.9547, 0.2028, 0.6462], ["O", 0.1405, 0.614, 0.4715], ["O", 0.6101, 0.1733, 0.7593], ["Hf", 0.3713, 0.8632, 0.5462], ["O", 0.855, 0.7067, 0.606], ["Hf", 0.1931, 0.5057, 0.6946], ["O", 0.0834, 0.2471, 0.8854], ["O", 0.1621, 0.3537, 0.6667], ["O", 0.9809, 0.557, 0.9201], ["O", 0.7694, 0.9418, 0.9568], ["O", 0.1595, 0.9874, 0.7444], ["O", 0.4141, 0.1224, 0.8323], ["Mg", 0.1156, 0.5757, 0.5315], ["O", 0.1207, 0.1674, 0.9846], ["O", 0.8317, 0.03, 0.7505], ["O", 0.9686, 0.9962, 0.6772], ["O", 0.1384, 0.1226, 0.4778], ["O", 0.5016, 0.0676, 0.9114], ["O", 0.1229, 0.4525, 0.7572], ["O", 0.6801, 0.1566, 0.9844], ["Hf", 0.8973, 0.8573, 0.6375], ["O", 0.2664, 0.2615, 0.7772], ["O", 0.5611, 0.3075, 0.946], ["O", 0.3314, 0.2635, 0.8975], ["O", 0.0504, 0.7736, 0.6539], ["Hf", 0.1367, 0.9292, 0.8025], ["O", 0.016, 0.4512, 0.5026], ["O", 0.0334, 0.8014, 0.7721], ["O", 0.9247, 0.2442, 0.8114], ["O", 0.973, 0.9657, 0.8233], ["Mg", 0.4951, 0.2849, 0.5043], ["O", 0.8543, 0.3976, 0.6216], ["Mg", 0.5097, 0.5364, 0.7291], ["O", 0.8879, 0.3354, 0.7141], ["O", 0.6324, 0.6067, 0.4769], ["O", 0.277, 0.6085, 0.6543], ["Hf", 0.9684, 0.1174, 0.8555], ["O", 0.9266, 0.3254, 0.9693], ["O", 0.435, 0.9691, 0.4974], ["Hf", 0.0715, 0.6204, 0.7774], ["Hf", 0.3057, 0.4523, 0.898], ["Hf", 0.7904, 0.32, 0.8413], ["Hf", 0.0743, 0.6793, 0.8928], ["O", 0.1248, 0.6595, 0.72], ["Hf", 0.5832, 0.9804, 0.6073], ["Mg", 0.6117, 0.5003, 0.5371], ["O", 0.3279, 0.2322, 0.5016], ["Mg", 0.2074, 0.3545, 0.6067], ["Mg", 0.1133, 0.9325, 0.9119], ["O", 0.791, 0.0665, 0.8526], ["O", 0.5917, 0.6193, 0.9806], ["Mg", 0.7204, 0.0508, 0.7949], ["Mg", 0.6432, 0.778, 0.8264], ["O", 0.1531, 0.0842, 0.8354], ["O", 0.2145, 0.085, 0.6661], ["O", 0.012, 0.9218, 0.499], ["O", 0.0714, 0.7934, 0.9439], ["O", 0.4361, 0.8341, 0.9741], ["O", 0.6343, 0.3148, 0.641], ["Mg", 0.1447, 0.8312, 0.7068], ["O", 0.7513, 0.4077, 0.7878], ["O", 0.501, 0.1315, 0.656], ["O", 0.0504, 0.193, 0.7349], ["O", 0.8537, 0.2524, 0.8976], ["O", 0.7894, 0.7872, 0.7936], ["Mg", 0.9977, 0.3313, 0.7634], ["O", 0.236, 0.6148, 0.887], ["O", 0.3521, 0.2829, 0.5898], ["O", 0.6641, 0.1328, 0.5926], ["O", 0.3446, 0.4816, 0.7243], ["Mg", 0.3938, 0.95, 0.9368], ["Hf", 0.7658, 0.4589, 0.7259], ["Mg", 0.9282, 0.8013, 0.8273], ["O", 0.8352, 0.79, 0.6943], ["Hf", 0.9039, 0.1302, 0.7093], ["O", 0.5198, 0.6653, 0.6866], ["O", 0.4719, 0.4566, 0.7931], ["O", 0.0922, 0.7192, 0.5616], ["Hf", 0.2904, 0.1425, 0.5553], ["O", 0.1596, 0.3967, 0.9402], ["O", 0.1467, 0.1921, 0.5858], ["O", 0.3806, 0.8727, 0.8821]]}, "structure_after_r2scan": {"lattice_angstrom": [[11.592, 0.0, 0.0], [0.0, 11.592, 0.0], [0.0, 0.0, 32.208]], "sites_fractional": [["Ge", 0.0367, 0.0065, 0.4573], ["Ge", 0.2371, 0.2137, 0.4527], ["Ge", 0.0336, 0.5051, 0.4494], ["Ge", 0.2304, 0.7294, 0.4523], ["Ge", 0.5162, 0.0215, 0.4531], ["Ge", 0.7127, 0.2328, 0.4447], ["Ge", 0.5327, 0.5128, 0.4465], ["Ge", 0.7257, 0.7295, 0.4608], ["Ge", 0.1361, 0.3644, 0.4075], ["Sn", 0.3782, 0.1163, 0.4011], ["Ge", 0.1281, 0.8744, 0.4072], ["Sn", 0.3774, 0.6246, 0.4058], ["Ge", 0.627, 0.3764, 0.3992], ["Sn", 0.8778, 0.1108, 0.4116], ["Ge", 0.631, 0.8733, 0.4124], ["Sn", 0.8749, 0.6271, 0.4112], ["Ge", 0.0003, 0.25, 0.3625], ["Ge", 0.2434, 0.9892, 0.3578], ["Ge", 0.0027, 0.7544, 0.3613], ["Ge", 0.2485, 0.4927, 0.36], ["Ge", 0.5013, 0.2562, 0.3571], ["Ge", 0.7472, 0.9911, 0.3616], ["Ge", 0.5062, 0.7604, 0.3614], ["Ge", 0.7537, 0.5004, 0.3589], ["Ge", 0.125, 0.125, 0.3164], ["Ge", 0.375, 0.375, 0.3164], ["Ge", 0.125, 0.625, 0.3164], ["Ge", 0.375, 0.875, 0.3164], ["Ge", 0.625, 0.125, 0.3164], ["Ge", 0.875, 0.375, 0.3164], ["Ge", 0.625, 0.625, 0.3164], ["Ge", 0.875, 0.875, 0.3164], ["Ge", 0.0041, 0.9959, 0.2729], ["Ge", 0.2459, 0.2541, 0.2729], ["Ge", 0.0041, 0.4959, 0.2729], ["Ge", 0.2459, 0.7541, 0.2729], ["Ge", 0.5041, 0.9959, 0.2729], ["Ge", 0.7459, 0.2541, 0.2729], ["Ge", 0.5041, 0.4959, 0.2729], ["Ge", 0.7459, 0.7541, 0.2729], ["Ge", 0.125, 0.375, 0.2264], ["Sn", 0.375, 0.125, 0.2264], ["Ge", 0.125, 0.875, 0.2264], ["Sn", 0.375, 0.625, 0.2264], ["Ge", 0.625, 0.375, 0.2264], ["Sn", 0.875, 0.125, 0.2264], ["Ge", 0.625, 0.875, 0.2264], ["Sn", 0.875, 0.625, 0.2264], ["Ge", 0.0041, 0.2541, 0.18], ["Ge", 0.2459, 0.9959, 0.18], ["Ge", 0.0041, 0.7541, 0.18], ["Ge", 0.2459, 0.4959, 0.18], ["Ge", 0.5041, 0.2541, 0.18], ["Ge", 0.7459, 0.9959, 0.18], ["Ge", 0.5041, 0.7541, 0.18], ["Ge", 0.7459, 0.4959, 0.18], ["Ge", 0.125, 0.125, 0.1365], ["Ge", 0.375, 0.375, 0.1365], ["Ge", 0.125, 0.625, 0.1365], ["Ge", 0.375, 0.875, 0.1365], ["Ge", 0.625, 0.125, 0.1365], ["Ge", 0.875, 0.375, 0.1365], ["Ge", 0.625, 0.625, 0.1365], ["Ge", 0.875, 0.875, 0.1365], ["Ge", 0.0047, 0.9909, 0.0944], ["Ge", 0.2489, 0.255, 0.0914], ["Ge", 0.996, 0.5046, 0.0913], ["Ge", 0.2514, 0.753, 0.0927], ["Ge", 0.4978, 0.9976, 0.0923], ["Ge", 0.7456, 0.2551, 0.0931], ["Ge", 0.4984, 0.4996, 0.0937], ["Ge", 0.749, 0.7571, 0.0913], ["Ge", 0.1194, 0.3787, 0.0494], ["Sn", 0.374, 0.1262, 0.04], ["Ge", 0.1256, 0.8745, 0.0468], ["Sn", 0.3495, 0.6001, 0.0455], ["Ge", 0.6244, 0.3828, 0.0486], ["Sn", 0.8655, 0.1087, 0.0495], ["Ge", 0.6126, 0.8689, 0.0483], ["Sn", 0.8744, 0.6349, 0.0377], ["Ge", 0.9927, 0.2512, 0.011], ["Ge", 0.1958, 0.0357, 0.0], ["Ge", 0.0491, 0.7297, 0.996], ["Ge", 0.2082, 0.4801, 0.9895], ["Ge", 0.5355, 0.2433, 0.9987], ["Ge", 0.714, 0.0092, 0.0031], ["Ge", 0.4917, 0.7342, 0.0075], ["Ge", 0.7061, 0.5281, 0.9968], ["O", 0.7493, 0.5658, 0.6752], ["O", 0.5877, 0.1625, 0.4705], ["Hf", 0.0712, 0.6405, 0.6168], ["O", 0.1451, 0.6189, 0.9795], ["O", 0.8574, 0.4461, 0.8659], ["Hf", 0.9588, 0.3774, 0.9127], ["Mg", 0.4502, 0.0701, 0.7766], ["Hf", 0.2952, 0.7377, 0.8427], ["O", 0.216, 0.0067, 0.9459], ["O", 0.595, 0.2879, 0.8493], ["Mg", 0.482, 0.2295, 0.8936], ["Hf", 0.7701, 0.552, 0.6119], ["Hf", 0.1882, 0.1288, 0.7278], ["Hf", 0.7671, 0.2334, 0.6192], ["Hf", 0.0486, 0.085, 0.6287], ["O", 0.2226, 0.9718, 0.5521], ["O", 0.3417, 0.4654, 0.9614], ["Mg", 0.9632, 0.3676, 0.6639], ["O", 0.9888, 0.9473, 0.5989], ["O", 0.4805, 0.8994, 0.6489], ["Hf", 0.2419, 0.2093, 0.839], ["O", 0.5412, 0.8671, 0.555], ["Mg", 0.7521, 0.6085, 0.7948], ["O", 0.1146, 0.8253, 0.8649], ["O", 0.2171, 0.6034, 0.8027], ["O", 0.4547, 0.7017, 0.8298], ["Mg", 0.9188, 0.6505, 0.6968], ["Hf", 0.5779, 0.2199, 0.697], ["O", 0.4205, 0.0727, 0.577], ["O", 0.7141, 0.4644, 0.9466], ["Hf", 0.3705, 0.7458, 0.6502], ["O", 0.9441, 0.0178, 0.9084], ["O", 0.6308, 0.6124, 0.5839], ["O", 0.3493, 0.7716, 0.5897], ["Mg", 0.6515, 0.6974, 0.6973], ["O", 0.4963, 0.4401, 0.4918], ["Mg", 0.359, 0.0048, 0.6749], ["Mg", 0.6763, 0.7639, 0.5597], ["Mg", 0.7341, 0.2844, 0.9481], ["O", 0.6394, 0.5985, 0.748], ["O", 0.6243, 0.8787, 0.8781], ["Mg", 0.5155, 0.4811, 0.9436], ["O", 0.8516, 0.2267, 0.5646], ["Mg", 0.1717, 0.222, 0.9326], ["O", 0.3487, 0.0728, 0.7311], ["O", 0.2607, 0.8507, 0.8003], ["Mg", 0.841, 0.8604, 0.7507], ["Mg", 0.5626, 0.3293, 0.7872], ["Hf", 0.4821, 0.971, 0.8618], ["O", 0.5799, 0.3827, 0.7215], ["Mg", 0.8005, 0.5965, 0.8888], ["O", 0.0997, 0.4878, 0.5841], ["Hf", 0.272, 0.442, 0.7835], ["O", 0.4438, 0.4838, 0.889], ["Hf", 0.8727, 0.3591, 0.5292], ["O", 0.0024, 0.5339, 0.6652], ["O", 0.7597, 0.7787, 0.5087], ["O", 0.8565, 0.7736, 0.8889], ["O", 0.2759, 0.8524, 0.6811], ["O", 0.7775, 0.4789, 0.5504], ["O", 0.7774, 0.3228, 0.482], ["O", 0.7236, 0.8716, 0.6099], ["Hf", 0.493, 0.2304, 0.6025], ["O", 0.9802, 0.6381, 0.8388], ["O", 0.8832, 0.5676, 0.7536], ["O", 0.2926, 0.7686, 0.4993], ["O", 0.5523, 0.9589, 0.8041], ["O", 0.7246, 0.1483, 0.6784], ["O", 0.5583, 0.3229, 0.5567], ["O", 0.6731, 0.61, 0.8486], ["Mg", 0.5182, 0.546, 0.8395], ["Hf", 0.7831, 0.93, 0.8975], ["O", 0.2275, 0.3897, 0.8424], ["Mg", 0.0715, 0.8812, 0.55], ["O", 0.9306, 0.2, 0.6472], ["O", 0.1346, 0.6128, 0.4712], ["O", 0.5815, 0.1723, 0.7597], ["Hf", 0.3654, 0.8726, 0.541], ["O", 0.882, 0.681, 0.6097], ["Hf", 0.1685, 0.5093, 0.6942], ["O", 0.0597, 0.2474, 0.8865], ["O", 0.1401, 0.3564, 0.6661], ["O", 0.9557, 0.5547, 0.9226], ["O", 0.7455, 0.9418, 0.9568], ["O", 0.1239, 0.9778, 0.7449], ["O", 0.3873, 0.1176, 0.8329], ["Mg", 0.1039, 0.5738, 0.5316], ["O", 0.1075, 0.1635, 0.9859], ["O", 0.8066, 0.0257, 0.7519], ["O", 0.936, 0.9948, 0.6756], ["O", 0.1303, 0.1231, 0.4764], ["O", 0.4778, 0.0654, 0.9124], ["O", 0.0964, 0.4483, 0.7575], ["O", 0.6619, 0.1537, 0.9864], ["Hf", 0.881, 0.8544, 0.6401], ["O", 0.2421, 0.2559, 0.7774], ["O", 0.5431, 0.3063, 0.9481], ["O", 0.3078, 0.2596, 0.8986], ["O", 0.0254, 0.7719, 0.6605], ["Hf", 0.1059, 0.9233, 0.804], ["O", 0.0082, 0.4491, 0.5007], ["O", 0.0023, 0.7941, 0.7759], ["O", 0.8965, 0.2414, 0.8123], ["O", 0.9436, 0.9585, 0.8273], ["Mg", 0.4873, 0.2782, 0.5045], ["O", 0.8315, 0.3936, 0.6248], ["Mg", 0.4824, 0.5358, 0.7291], ["O", 0.8565, 0.3295, 0.7162], ["O", 0.6281, 0.6113, 0.4725], ["O", 0.2284, 0.6189, 0.649], ["Hf", 0.9432, 0.1153, 0.8566], ["O", 0.9092, 0.3185, 0.971], ["O", 0.4245, 0.9845, 0.4931], ["Hf", 0.0476, 0.6149, 0.7798], ["Hf", 0.2815, 0.4497, 0.8987], ["Hf", 0.7651, 0.3201, 0.8424], ["Hf", 0.05, 0.6769, 0.8954], ["O", 0.1076, 0.6594, 0.724], ["Hf", 0.5751, 0.9616, 0.6038], ["Mg", 0.6037, 0.4854, 0.5403], ["O", 0.3167, 0.2346, 0.5008], ["Mg", 0.1787, 0.3474, 0.6066], ["Mg", 0.0862, 0.9306, 0.9138], ["O", 0.7653, 0.0664, 0.854], ["O", 0.5797, 0.6153, 0.9812], ["Mg", 0.6951, 0.0496, 0.7961], ["Mg", 0.6159, 0.7731, 0.8289], ["O", 0.1241, 0.0836, 0.834], ["O", 0.1847, 0.0848, 0.6668], ["O", 0.0037, 0.9204, 0.4979], ["O", 0.0431, 0.7941, 0.9464], ["O", 0.4273, 0.8283, 0.9739], ["O", 0.6112, 0.3115, 0.641], ["Mg", 0.1306, 0.8258, 0.7078], ["O", 0.7233, 0.4098, 0.7894], ["O", 0.4598, 0.1496, 0.6615], ["O", 0.0244, 0.1898, 0.7348], ["O", 0.8291, 0.2528, 0.8988], ["O", 0.7615, 0.782, 0.7963], ["Mg", 0.9721, 0.3263, 0.7643], ["O", 0.2119, 0.612, 0.8882], ["O", 0.3276, 0.2785, 0.589], ["O", 0.6411, 0.1205, 0.5972], ["O", 0.3182, 0.4841, 0.7239], ["Mg", 0.3744, 0.9418, 0.9374], ["Hf", 0.74, 0.4599, 0.7271], ["Mg", 0.9014, 0.7925, 0.8295], ["O", 0.8059, 0.7891, 0.6956], ["Hf", 0.8764, 0.1265, 0.7104], ["O", 0.4883, 0.661, 0.6842], ["O", 0.4447, 0.4526, 0.7933], ["O", 0.088, 0.7172, 0.5625], ["Hf", 0.2691, 0.1403, 0.5537], ["O", 0.1399, 0.3984, 0.9423], ["O", 0.1233, 0.1846, 0.5846], ["O", 0.3575, 0.869, 0.8819]]}, "definitions": "The barrier for holes is the channel's valence edge less the insulator's, and that for electrons is the insulator's conduction edge less the channel's. By our own rule, the glass's valence edge passes over one filled level for every 20 anions, which in oxides usually puts it 0.2 to 0.7 eV under the highest, and with nitrogen can put it further. Its conduction edge passes over up to as many empty levels that are spread over fewer than ten atoms.", "notes_on_the_results": {"caveats": ["The channel has next to no gap in this calculation, and any that the real one has would lower the barrier for electrons."]}, "run_times": ["r²SCAN and HSE06 on the channel's crystal in our DFT code (8 atoms): 55 s on 16 vCPUs (Intel Xeon).", "melt, quench and vibrations of the glass with PET-MAD, 6 runs (110 atoms): 1,648 to 2,528 s each on 4 vCPUs (AMD EPYC).", "r²SCAN relaxation of the glass in our DFT code, 6 runs (110 atoms): 123 to 495 s each on 16 vCPUs (AMD EPYC, Intel Xeon).", "levels of the glass in our DFT code, once with HSE06 and twice with dielectric-dependent PBE0, 6 runs (110 atoms): 381 to 506 s each on 16 vCPUs (AMD EPYC).", "melt and quench of the insulator on the channel with PET-MAD, 10 runs (244 atoms): 946 to 1,905 s each on 16 vCPUs (AMD EPYC, Intel Xeon).", "r²SCAN relaxation of the stack in our DFT code, 10 runs (244 atoms): 389 to 676 s each on 16 vCPUs (AMD EPYC, Intel Xeon)."]}